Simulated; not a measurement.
{"formula": "SrPtGeO5", "space_group": "C2/c", "property": "infrared spectrum", "method": {"name": "r²SCAN, from the harmonic vibrations at Γ and the Born charges", "program": "dft", "known_error": "In our tests of r²SCAN on 200 measured infrared and Raman lines of 41 crystals, half of the frequencies were within 1.6% and nine in ten within 7%, soft ones worst, but no intensity was compared with a measurement."}, "notes": ["By symmetry, the optical modes are 9Ag + 12Bg, seen in Raman spectra alone; and 11Au + 13Bu, seen in infrared spectra alone.", "Only a few kinds of bond are examined in naming a mode's motion, so it may also stretch others.", "The lines are at their harmonic, transverse frequencies, and a negative one is imaginary. Stability away from Γ wasn't calculated. Intensities are areas, averaged over directions and for a mole of the formula as it's written. A relative one has the largest as 100, and is null where symmetry forbids the line. Brackets give the direction of the field that is absorbed. Only the main shares of the kinetic energy are given.", "The values leave out spin–orbit coupling."], "caution": "Some of these results are doubtful; see the notes after them.", "values": {"infrared_active_lines": 24, "strongest_line_cm-1": null, "as_calculated_for_the_unstable_structure": {"strongest_line_cm-1": 651, "its_intensity_km_per_mol": 1186, "total_intensity_km_per_mol": 5210, "highest_polar_longitudinal_frequency_cm-1": 784, "lines": [{"frequency_cm-1": -50, "symmetry": "Bg", "relative_intensity": null, "raman_active": true, "kinetic_energy": "O 61%, Sr 25%"}, {"frequency_cm-1": 68, "symmetry": "Bg", "relative_intensity": null, "raman_active": true, "kinetic_energy": "Sr 64%, O 35%"}, {"frequency_cm-1": 69, "symmetry": "Bu (⊥ b)", "relative_intensity": 6, "raman_active": false, "kinetic_energy": "Sr 75%, Pt 19%"}, {"frequency_cm-1": 138, "symmetry": "Bu (⊥ b)", "relative_intensity": 0, "raman_active": false, "kinetic_energy": "Pt 62%"}, {"frequency_cm-1": 138, "symmetry": "Bg", "relative_intensity": null, "raman_active": true, "kinetic_energy": "Sr 61%, Ge 28%"}, {"frequency_cm-1": 140, "symmetry": "Ag", "relative_intensity": null, "raman_active": true, "kinetic_energy": "Sr 62%, Ge 21%, O 17%"}, {"frequency_cm-1": 145, "symmetry": "Bu (⊥ b)", "relative_intensity": 4, "raman_active": false, "kinetic_energy": "Sr 46%, Pt 25%, O 21%"}, {"frequency_cm-1": 147, "symmetry": "Au (∥ b)", "relative_intensity": 0, "raman_active": false, "kinetic_energy": "Pt 78%"}, {"frequency_cm-1": 186, "symmetry": "Au (∥ b)", "relative_intensity": 4, "raman_active": false, "kinetic_energy": "Sr 58%, Pt 35%"}, {"frequency_cm-1": 195, "symmetry": "Bg", "relative_intensity": null, "raman_active": true, "kinetic_energy": "O 48%, Ge 42%", "motion": "shifts GeO₄ groups"}, {"frequency_cm-1": 209, "symmetry": "Bg", "relative_intensity": null, "raman_active": true, "kinetic_energy": "O 72%, Ge 17%", "motion": "turns GeO₄ groups"}, {"frequency_cm-1": 216, "symmetry": "Bu (⊥ b)", "relative_intensity": 1, "raman_active": false, "kinetic_energy": "O 45%, Ge 37%"}, {"frequency_cm-1": 222, "symmetry": "Ag", "relative_intensity": null, "raman_active": true, "kinetic_energy": "Ge 47%, Sr 31%, O 21%", "motion": "shifts GeO₄ groups"}, {"frequency_cm-1": 226, "symmetry": "Au (∥ b)", "relative_intensity": 0, "raman_active": false, "kinetic_energy": "Pt 74%"}, {"frequency_cm-1": 229, "symmetry": "Bu (⊥ b)", "relative_intensity": 1, "raman_active": false, "kinetic_energy": "Ge 45%, Pt 31%, O 21%", "motion": "shifts GeO₄ groups"}, {"frequency_cm-1": 236, "symmetry": "Bg", "relative_intensity": null, "raman_active": true, "kinetic_energy": "Ge 43%, O 32%, Sr 25%"}, {"frequency_cm-1": 264, "symmetry": "Bu (⊥ b)", "relative_intensity": 0, "raman_active": false, "kinetic_energy": "O 58%, Pt 23%, Ge 18%"}, {"frequency_cm-1": 273, "symmetry": "Ag", "relative_intensity": null, "raman_active": true, "kinetic_energy": "O 93%", "motion": "turns GeO₄ groups"}, {"frequency_cm-1": 274, "symmetry": "Au (∥ b)", "relative_intensity": 8, "raman_active": false, "kinetic_energy": "Ge 44%, O 40%, Pt 16%"}, {"frequency_cm-1": 289, "symmetry": "Bu (⊥ b)", "relative_intensity": 10, "raman_active": false, "kinetic_energy": "O 89%", "motion": "turns GeO₄ groups"}, {"frequency_cm-1": 305, "symmetry": "Au (∥ b)", "relative_intensity": 15, "raman_active": false, "kinetic_energy": "O 63%, Pt 23%"}, {"frequency_cm-1": 310, "symmetry": "Ag", "relative_intensity": null, "raman_active": true, "kinetic_energy": "O 100%", "motion": "bends GeO₄ groups"}, {"frequency_cm-1": 337, "symmetry": "Bu (⊥ b)", "relative_intensity": 22, "raman_active": false, "kinetic_energy": "O 77%"}, {"frequency_cm-1": 349, "symmetry": "Bg", "relative_intensity": null, "raman_active": true, "kinetic_energy": "O 94%", "motion": "turns GeO₄ groups"}, {"frequency_cm-1": 366, "symmetry": "Au (∥ b)", "relative_intensity": 0, "raman_active": false, "kinetic_energy": "O 96%", "motion": "bends GeO₄ groups"}, {"frequency_cm-1": 403, "symmetry": "Ag", "relative_intensity": null, "raman_active": true, "kinetic_energy": "O 84%, Ge 16%", "motion": "bends GeO₄ groups"}, {"frequency_cm-1": 416, "symmetry": "Bg", "relative_intensity": null, "raman_active": true, "kinetic_energy": "O 79%, Ge 19%", "motion": "bends GeO₄ groups"}, {"frequency_cm-1": 419, "symmetry": "Bu (⊥ b)", "relative_intensity": 13, "raman_active": false, "kinetic_energy": "O 86%"}, {"frequency_cm-1": 434, "symmetry": "Au (∥ b)", "relative_intensity": 7, "raman_active": false, "kinetic_energy": "O 79%", "motion": "bends GeO₄ groups"}, {"frequency_cm-1": 486, "symmetry": "Ag", "relative_intensity": null, "raman_active": true, "kinetic_energy": "O 100%"}, {"frequency_cm-1": 496, "symmetry": "Bg", "relative_intensity": null, "raman_active": true, "kinetic_energy": "O 91%", "motion": "bends GeO₄ groups"}, {"frequency_cm-1": 505, "symmetry": "Au (∥ b)", "relative_intensity": 28, "raman_active": false, "kinetic_energy": "O 93%", "motion": "bends GeO₄ groups"}, {"frequency_cm-1": 516, "symmetry": "Bu (⊥ b)", "relative_intensity": 19, "raman_active": false, "kinetic_energy": "O 82%", "motion": "bends GeO₄ groups"}, {"frequency_cm-1": 534, "symmetry": "Ag", "relative_intensity": null, "raman_active": true, "kinetic_energy": "O 98%"}, {"frequency_cm-1": 630, "symmetry": "Au (∥ b)", "relative_intensity": 16, "raman_active": false, "kinetic_energy": "O 92%"}, {"frequency_cm-1": 651, "symmetry": "Bu (⊥ b)", "relative_intensity": 100, "raman_active": false, "kinetic_energy": "O 88%", "motion": "stretches Ge–O antisymmetrically"}, {"frequency_cm-1": 679, "symmetry": "Bu (⊥ b)", "relative_intensity": 79, "raman_active": false, "kinetic_energy": "O 91%", "motion": "stretches Pt–O"}, {"frequency_cm-1": 695, "symmetry": "Au (∥ b)", "relative_intensity": 78, "raman_active": false, "kinetic_energy": "O 87%", "motion": "stretches Ge–O antisymmetrically"}, {"frequency_cm-1": 718, "symmetry": "Bg", "relative_intensity": null, "raman_active": true, "kinetic_energy": "O 98%", "motion": "stretches Pt–O"}, {"frequency_cm-1": 728, "symmetry": "Bu (⊥ b)", "relative_intensity": 21, "raman_active": false, "kinetic_energy": "O 87%", "motion": "stretches Ge–O antisymmetrically"}, {"frequency_cm-1": 734, "symmetry": "Bg", "relative_intensity": null, "raman_active": true, "kinetic_energy": "O 91%", "motion": "stretches Ge–O antisymmetrically"}, {"frequency_cm-1": 756, "symmetry": "Ag", "relative_intensity": null, "raman_active": true, "kinetic_energy": "O 89%", "motion": "stretches Ge–O antisymmetrically"}, {"frequency_cm-1": 757, "symmetry": "Au (∥ b)", "relative_intensity": 7, "raman_active": false, "kinetic_energy": "O 99%", "motion": "stretches Ge–O symmetrically"}, {"frequency_cm-1": 772, "symmetry": "Ag", "relative_intensity": null, "raman_active": true, "kinetic_energy": "O 99%", "motion": "stretches Ge–O symmetrically"}, {"frequency_cm-1": 786, "symmetry": "Bg", "relative_intensity": null, "raman_active": true, "kinetic_energy": "O 86%", "motion": "stretches Ge–O antisymmetrically"}]}}, "structure": {"cell": {"a": 6.787, "b": 9.234, "c": 7.28, "beta": 115.48}, "sites": [["Sr", "4e", 0, 0.3403, 0.25], ["Pt", "4a", 0, 0, 0], ["Ge", "4e", 0, 0.6944, 0.25], ["O", "4e", 0, 0.085, 0.25], ["O", "8f", 0.1033, 0.2029, 0.6077], ["O", "8f", 0.1911, 0.4263, 0.9293]], "relaxed_in": "r²SCAN", "starting_structure": "a calculated one from the Alexandria database"}, "ground_state": {"method": "r²SCAN", "program": "dft", "energy_above_hull_meV_per_atom": 34, "magnetic_order": "none"}, "notes_on_the_results": {"notes": ["No line or strength counts as a value, since the structure is unstable.", "The Born charges, as means over directions and each element's atoms, are 2.59 for Sr, 2.96 for Pt, 3.90 for Ge and −1.89 for O. A line's dipole needn't follow from the mean Born charges, since their principal values run from 2.24 to 3.41 for Pt and from −3.46 to −0.85 for O.", "An imaginary frequency means that in r²SCAN the crystal would distort along that vibration. Moving the atoms along the vibration at 50i cm⁻¹ would lower the space group to P-1.", "The remaining notes are on the crystal's structure and ground state.", "In our tests on compounds of Rh, Ir, Pd, Pt or Au with oxygen or a halogen, so narrow a gap in r²SCAN was typically 45 to 65% narrower than HSE06's, which may itself be too wide."]}, "run_times": {"this_property": ["r²SCAN DFPT Γ-point phonons, permittivity and Born charges with their ground state (16 atoms, 175 k-points, further k-points of its own for the field's response): 4.5 min on 16 vCPUs (Intel Xeon)."]}}